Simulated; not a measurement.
{"material": "amorphous SiO₂/largely crystalline HfO₂ with an oxide layer of 50% Ta and 50% V", "family": "dipole layers between amorphous silica and largely crystalline hafnia", "design": {"dopant": "Ta", "codopant": "V", "share": 50}, "added_cations_1e14_per_cm2": {"Ta": 3.63, "V": 3.63}, "method": "Learned potentials made this structure. NEP89 quenched the two films, and PET-MAD relaxed them, and then, with every mass set to 25 u, melted the middle of the stack at 5000 K, held it at 3200 K for 4.5 ps, cooled it to 1400 K in 9 ps and then to 100 K, and relaxed it. r²SCAN at 500 eV (PAW, Γ point, dipole correction) then relaxed it for up to 12 steps, towards 0.12 eV/Å. Atoms tagged 0 stayed where the potentials put them, and those tagged 2 moved as one body. The undoped stacks' and crystalline oxides' values were calculated beforehand in the DFT code, with the same PAW files. A threshold shift is the vacuum step of a blank, which is the same stack with a layer of HfO₂, less this stack's.", "check_against_measurements": "This method missed its check: for six elements, differences between mean shifts were 0.32 V off, where 0.25 was allowed and predicting no change gives 0.44. That supports a large change's direction, and not its size. The other quantities are unchecked. No measured shift was compared for V.", "limits": "There is no silicon channel, gate metal or fixed charge, and the layer was put at the interface by hand. The potentials have no explicit long-range electrostatics. PET-MAD's energies favour large dipoles more than r²SCAN's do, so it probably exaggerates differences between layers. The slab's free faces can set its gap. The melt's height is fixed by an assumed volume for each oxide, which the added thickness mostly repeats.", "note": "This is one small glass. Its step scatters from glass to glass by 0.6 to 1.2 V, depending on the layer, so only the mean of many is a prediction. A state's shares are as the DFT code divides it among the atoms, and another division would give other shares.", "zero_of_the_shifts": "The blank only adds HfO₂ to HfO₂, which should shift nothing, yet its vacuum step lies 0.26 ± 0.05 V from that of the stack with no layer, for an unknown cause. So the zero of these shifts is unsure by about that much, and those from the blank were mostly more negative than the measured ones.", "threshold_shift_of_all_cells_V": {"mean": -0.324, "standard_error": 0.056, "cells": 124, "mean_from_the_stack_with_no_layer": -0.07}, "r2SCAN": {"vacuum_step_hafnia_less_silica_eV": -0.89, "slab_gap_eV": 2.293, "highest_filled_state_shares": {"O": 0.95, "Si": 0.0, "Hf": 0.04, "V": 0.0, "Ta": 0.0}, "lowest_empty_state_shares": {"O": 0.26, "Si": 0.01, "Hf": 0.02, "V": 0.71, "Ta": 0.01}, "threshold_shift_V": -0.968, "largest_force_left_eV_per_angstrom": 0.105, "dopants": {"Ta": {"effective_coordination_number": 4.68, "oxygen_bond_angstrom": 1.913, "share_of_its_oxygens_on_Si": 0.26, "share_of_its_oxygens_on_Hf": 0.63}, "V": {"effective_coordination_number": 3.87, "oxygen_bond_angstrom": 1.705, "share_of_its_oxygens_on_Si": 0.2, "share_of_its_oxygens_on_Hf": 0.6}}, "Si_O_Si_bridges": 44, "oxygens_on_one_Si": 8, "O_O_bonds": 0}, "structure_from_the_learned_potentials": {"cell_angstrom": [10.5, 10.5, 30.0], "elements": "O O Si O Si O O O O O Si Si O O O O O O O Si O O Si O O O O O Si O O O O Si O Si O Si O O Si O O O Si O O O Si O Si Si Si Si Si O O O O O O O O O Si Si Si Si O Si O Si Hf O O O Hf Hf O O O O O O Hf Hf O O O O O O O O O O O O O O O Hf Hf O O Hf Hf O O Hf Hf O O O Hf O O Hf Hf Hf O Hf O O O O O Hf O O Hf Hf O Hf O O O O Hf Hf O O Hf Hf O O O O O V O Ta O O O O Ta O O O V O O V Ta O O O O Ta O V", "tags": "0001001101111000001110110011010100000101011001001011111111001111100000001122122121212221211112212222221121111222212211221121211222112111121211121111111111111111111111111111", "positions_angstrom": [[3.497, 2.172, 6.315], [4.709, 10.22, 8.642], [0.591, 2.062, 8.676], [7.382, 2.547, 9.114], [2.102, 1.363, 6.325], [1.678, 7.81, 5.217], [0.484, 4.53, 11.694], [1.27, 8.516, 14.253], [9.574, 1.588, 8.333], [8.469, 0.702, 10.679], [7.129, 4.001, 9.668], [9.572, 5.22, 11.233], [6.057, 4.143, 10.885], [1.025, 2.388, 5.659], [9.637, 4.157, 6.408], [4.038, 8.484, 5.869], [7.383, 0.137, 8.284], [5.687, 0.768, 6.475], [5.191, 7.951, 10.553], [4.58, 4.691, 11.382], [9.8, 6.642, 10.602], [10.448, 8.305, 8.95], [4.719, 1.005, 9.653], [2.367, 8.472, 16.766], [1.365, 6.654, 7.597], [8.922, 6.267, 8.028], [7.774, 7.977, 9.637], [2.412, 7.842, 9.863], [2.509, 8.99, 5.975], [9.948, 2.361, 12.661], [2.26, 10.498, 5.45], [0.714, 1.897, 10.288], [4.19, 7.248, 8.245], [8.236, 1.189, 9.152], [9.948, 6.637, 5.682], [6.011, 10.142, 7.616], [7.526, 5.428, 5.988], [3.933, 7.234, 9.816], [5.747, 3.474, 6.389], [7.009, 9.29, 11.796], [4.978, 2.168, 6.929], [8.575, 4.418, 10.27], [8.984, 4.954, 12.818], [4.911, 2.234, 8.572], [9.001, 5.64, 6.536], [7.105, 1.071, 13.045], [5.216, 6.1, 6.349], [1.629, 1.094, 7.873], [10.326, 3.872, 13.065], [0.963, 3.523, 8.036], [6.78, 7.959, 10.94], [9.2, 7.315, 9.242], [1.415, 4.383, 15.814], [3.415, 1.958, 12.099], [0.529, 1.43, 11.836], [3.894, 5.717, 10.371], [4.982, 5.353, 12.811], [1.918, 1.734, 12.629], [6.573, 4.87, 8.442], [2.074, 9.091, 7.527], [4.449, 1.691, 13.329], [3.495, 1.088, 10.704], [2.826, 3.688, 15.944], [3.118, 7.198, 19.144], [7.148, 0.385, 11.625], [6.244, 4.941, 6.835], [4.938, 7.596, 6.877], [1.471, 7.997, 8.523], [6.199, 8.6, 7.149], [1.042, 6.544, 5.998], [1.518, 5.007, 5.714], [0.704, 3.779, 6.434], [8.844, 7.812, 18.076], [8.197, 0.078, 21.101], [6.349, 6.543, 22.968], [9.849, 4.02, 22.778], [4.045, 3.453, 17.571], [8.099, 5.427, 23.26], [8.095, 9.306, 24.714], [9.283, 8.263, 13.196], [6.349, 4.018, 22.776], [5.969, 4.051, 18.384], [2.848, 6.542, 22.97], [10.19, 8.22, 16.405], [4.598, 5.428, 23.26], [1.097, 0.18, 23.246], [8.102, 6.868, 24.78], [8.352, 4.014, 16.619], [9.848, 1.299, 22.96], [10.189, 6.465, 18.535], [5.0, 8.441, 17.522], [4.242, 0.12, 16.264], [1.088, 5.338, 21.137], [4.596, 9.307, 24.718], [4.599, 6.867, 24.783], [1.298, 10.409, 21.078], [6.346, 9.271, 22.765], [4.597, 4.054, 24.729], [9.849, 6.545, 22.958], [4.596, 1.612, 24.775], [9.849, 9.274, 22.763], [6.349, 8.017, 24.351], [6.607, 5.039, 16.661], [4.328, 2.867, 20.169], [2.848, 9.268, 22.764], [6.363, 7.785, 20.876], [2.634, 8.526, 20.703], [4.626, 5.756, 16.992], [9.323, 4.124, 19.288], [1.097, 5.428, 23.259], [9.849, 8.015, 24.345], [1.099, 4.054, 24.731], [1.098, 1.611, 24.777], [4.585, 5.192, 21.202], [2.848, 8.017, 24.351], [2.848, 1.294, 22.959], [8.642, 7.833, 20.195], [3.0, 1.325, 20.202], [9.848, 2.761, 24.358], [6.348, 2.76, 24.356], [7.956, 9.45, 17.041], [6.097, 10.149, 17.189], [8.097, 4.053, 24.733], [6.013, 1.069, 18.539], [2.847, 4.018, 22.775], [7.808, 5.528, 21.068], [5.773, 6.555, 19.384], [4.597, 0.178, 23.244], [1.094, 6.866, 24.78], [6.348, 1.295, 22.962], [9.681, 0.053, 16.782], [9.841, 5.975, 20.371], [8.098, 1.612, 24.779], [2.765, 4.327, 20.568], [5.495, 3.28, 15.834], [0.517, 3.896, 17.076], [6.988, 3.526, 13.695], [1.097, 9.306, 24.717], [9.984, 9.485, 20.614], [8.098, 0.181, 23.245], [4.702, 0.4, 21.124], [9.648, 10.438, 14.733], [6.203, 4.238, 20.407], [2.848, 2.76, 24.354], [7.509, 6.582, 17.438], [7.074, 2.465, 20.554], [1.456, 6.032, 15.752], [10.021, 9.655, 18.628], [0.193, 10.364, 12.076], [9.483, 3.476, 17.756], [6.817, 6.06, 14.832], [6.847, 5.337, 13.201], [9.285, 1.755, 17.689], [1.695, 2.655, 20.565], [0.567, 4.03, 14.447], [1.168, 0.407, 16.53], [6.014, 2.029, 14.401], [5.956, 0.936, 10.677], [3.573, 3.486, 11.607], [7.173, 6.658, 11.815], [1.196, 7.743, 15.802], [2.89, 4.567, 18.624], [2.914, 9.886, 19.176], [4.532, 6.976, 18.23], [6.458, 0.714, 20.348], [4.502, 8.039, 21.235], [6.5, 9.325, 19.615], [3.073, 1.676, 18.138], [6.671, 0.81, 15.632], [2.757, 10.399, 17.3], [0.72, 7.856, 20.738], [10.31, 9.412, 13.542]]}, "structure_after_r2SCAN": {"cell_angstrom": [10.5, 10.5, 30.0], "elements": "O O Si O Si O O O O O Si Si O O O O O O O Si O O Si O O O O O Si O O O O Si O Si O Si O O Si O O O Si O O O Si O Si Si Si Si Si O O O O O O O O O Si Si Si Si O Si O Si Hf O O O Hf Hf O O O O O O Hf Hf O O O O O O O O O O O O O O O Hf Hf O O Hf Hf O O Hf Hf O O O Hf O O Hf Hf Hf O Hf O O O O O Hf O O Hf Hf O Hf O O O O Hf Hf O O Hf Hf O O O O O V O Ta O O O O Ta O O O V O O V Ta O O O O Ta O V", "tags": "0001001101111000001110110011010100000101011001001011111111001111100000001122122121212221211112212222221121111222212211221121211222112111121211121111111111111111111111111111", "positions_angstrom": [[3.497, 2.172, 6.315], [4.709, 10.22, 8.642], [0.591, 2.062, 8.676], [7.382, 2.543, 9.115], [2.102, 1.363, 6.325], [1.678, 7.81, 5.217], [0.438, 4.506, 11.683], [1.216, 8.411, 14.116], [9.574, 1.588, 8.333], [8.458, 0.69, 10.673], [7.1, 3.99, 9.669], [9.537, 5.221, 11.235], [5.997, 4.103, 10.858], [1.025, 2.388, 5.659], [9.637, 4.157, 6.408], [4.038, 8.484, 5.869], [7.383, 0.137, 8.284], [5.687, 0.768, 6.475], [5.18, 7.935, 10.546], [4.529, 4.664, 11.367], [9.794, 6.63, 10.593], [10.448, 8.305, 8.95], [4.71, 1.004, 9.65], [2.343, 8.407, 16.615], [1.365, 6.654, 7.597], [8.922, 6.267, 8.028], [7.771, 7.978, 9.634], [2.409, 7.844, 9.861], [2.509, 8.99, 5.975], [9.91, 2.316, 12.613], [2.26, 10.498, 5.45], [0.719, 1.902, 10.28], [4.19, 7.248, 8.245], [8.236, 1.189, 9.152], [9.948, 6.637, 5.682], [6.011, 10.142, 7.616], [7.526, 5.428, 5.988], [3.922, 7.225, 9.812], [5.747, 3.474, 6.389], [6.976, 9.282, 11.784], [4.978, 2.168, 6.929], [8.528, 4.429, 10.282], [8.947, 4.93, 12.812], [4.911, 2.234, 8.572], [9.001, 5.64, 6.536], [7.097, 1.063, 13.027], [5.216, 6.1, 6.349], [1.629, 1.094, 7.873], [10.27, 3.827, 13.032], [0.963, 3.523, 8.036], [6.768, 7.947, 10.931], [9.198, 7.317, 9.239], [1.364, 4.315, 15.762], [3.379, 1.932, 12.088], [0.508, 1.392, 11.81], [3.861, 5.704, 10.354], [4.94, 5.33, 12.79], [1.889, 1.678, 12.623], [6.573, 4.87, 8.442], [2.074, 9.091, 7.527], [4.429, 1.659, 13.296], [3.477, 1.074, 10.687], [2.773, 3.61, 15.848], [2.985, 7.139, 19.05], [7.132, 0.375, 11.612], [6.244, 4.941, 6.835], [4.938, 7.596, 6.877], [1.471, 7.997, 8.523], [6.199, 8.6, 7.149], [1.042, 6.544, 5.998], [1.518, 5.007, 5.714], [0.704, 3.779, 6.434], [8.801, 7.763, 17.966], [8.077, 0.017, 20.981], [6.232, 6.499, 22.845], [9.732, 3.976, 22.655], [3.98, 3.387, 17.492], [7.981, 5.383, 23.137], [7.977, 9.262, 24.591], [9.229, 8.21, 13.056], [6.232, 3.974, 22.653], [5.88, 4.031, 18.313], [2.731, 6.498, 22.846], [10.159, 8.124, 16.3], [4.481, 5.384, 23.137], [0.98, 0.136, 23.123], [7.984, 6.824, 24.657], [8.291, 4.007, 16.593], [9.73, 1.255, 22.837], [10.092, 6.38, 18.446], [4.855, 8.442, 17.429], [4.232, 0.115, 16.129], [0.995, 5.304, 21.02], [4.479, 9.263, 24.595], [4.481, 6.823, 24.66], [1.189, 10.375, 20.949], [6.228, 9.227, 22.641], [4.479, 4.01, 24.606], [9.731, 6.501, 22.835], [4.479, 1.568, 24.652], [9.731, 9.23, 22.639], [6.232, 7.973, 24.227], [6.537, 5.026, 16.621], [4.215, 2.82, 20.072], [2.731, 9.224, 22.641], [6.242, 7.744, 20.76], [2.512, 8.483, 20.581], [4.544, 5.727, 16.879], [9.26, 4.04, 19.247], [0.98, 5.384, 23.136], [9.731, 7.971, 24.222], [0.982, 4.01, 24.608], [0.98, 1.567, 24.654], [4.482, 5.162, 21.08], [2.731, 7.973, 24.228], [2.73, 1.25, 22.835], [8.543, 7.796, 20.066], [2.867, 1.273, 20.07], [9.731, 2.717, 24.235], [6.23, 2.716, 24.233], [7.908, 9.398, 16.932], [6.048, 10.091, 17.11], [7.98, 4.009, 24.609], [5.907, 1.036, 18.426], [2.729, 3.974, 22.652], [7.686, 5.491, 20.949], [5.628, 6.557, 19.245], [4.479, 0.134, 23.121], [0.976, 6.822, 24.657], [6.23, 1.251, 22.839], [9.626, 0.018, 16.677], [9.738, 5.934, 20.286], [7.98, 1.568, 24.655], [2.661, 4.297, 20.437], [5.431, 3.254, 15.775], [0.467, 3.848, 17.032], [6.958, 3.511, 13.68], [0.979, 9.262, 24.594], [9.869, 9.443, 20.501], [7.98, 0.137, 23.122], [4.578, 0.349, 20.996], [9.621, 10.352, 14.625], [6.095, 4.164, 20.335], [2.731, 2.716, 24.231], [7.404, 6.576, 17.379], [6.98, 2.4, 20.441], [1.42, 5.959, 15.676], [9.946, 9.603, 18.512], [0.182, 10.317, 11.988], [9.43, 3.432, 17.704], [6.754, 6.064, 14.794], [6.806, 5.318, 13.182], [9.234, 1.71, 17.591], [1.584, 2.628, 20.38], [0.498, 3.944, 14.42], [1.121, 0.323, 16.43], [5.989, 2.002, 14.385], [5.945, 0.937, 10.668], [3.514, 3.466, 11.6], [7.149, 6.624, 11.775], [1.158, 7.668, 15.677], [2.823, 4.532, 18.496], [2.786, 9.83, 19.04], [4.388, 6.949, 18.104], [6.337, 0.661, 20.239], [4.386, 7.99, 21.114], [6.385, 9.286, 19.482], [3.011, 1.61, 18.014], [6.711, 0.833, 15.625], [2.734, 10.333, 17.159], [0.602, 7.813, 20.644], [10.276, 9.336, 13.43]]}, "run_times": ["melt and quench of 2 cells with the learned potential PET-MAD, 64 runs (172 atoms): 1,992 to 7,139 s each on 4 vCPUs (AMD EPYC, Intel Xeon).", "r²SCAN relaxation, 128 runs (172 atoms): 123 to 1,000 s each on 16 vCPUs (AMD EPYC, Intel Xeon).", "HSE06 single point, 4 runs (172 atoms): 624 to 1,039 s each on 16 vCPUs (AMD EPYC, Intel Xeon)."]}